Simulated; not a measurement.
{"formula": "Sr2NiPd3Ge4", "space_group": "P-4m2", "property": "orbital make-up of the electronic states", "method": {"name": "r²SCAN, with Löwdin's projections of the states", "program": "our DFT code", "known_error": "In our tests on 61 crystals, our DFT code and VASP agreed within 0.05 eV on a centre and 1 point on a share nine times in ten, but another choice of orbitals often changes a share by 10 to 60% of itself, and typically moves a centre by 0.1 eV, or by 0.3 for an early metal's d and 0.7 for a metal's p."}, "notes": ["Our DFT code projects the states on free atoms' orbitals, made orthogonal by Löwdin's method, and our own script averages over energy, so counts and shares are approximate.", "A shell's centre is the mean energy of the middle 80% of its filled states, over all its element's atoms, and its marks are the means around their 10% and 90% points. Its count includes its share of the bonds, so a formally empty shell has one too.", "Energies are from the Fermi level, and states are counted down to −12 eV, or −17 for Ge 4s and Ge 4p. A shell may have gaps between its marks, so its centre is a mean and needn't be a level. Weight in a distant band can pull a mark far out, and the centre too.", "Densities of states are of both spins, and are converged to about 5%, except beside narrow peaks and in dips. Those at the Fermi level are averaged over about 0.1 eV, so beside a steep edge they take in its tail.", "The rest of the states lies in shells that aren't named, such as most elements' outer s, or in no orbital, as between the atoms. Most metals' empty p shells aren't projected on, so their neighbours' counts and shares take in part of that weight.", "The empty d shell of Sr is projected on for the shares, and not for the counts.", "The d shell of Sr is wide enough to take in part of the neighbours' states, so its weight at the Fermi level can be too high."], "values": {"filled_shells": {"Ni 3d": {"electrons_per_atom": 8.9, "centre_eV": -1.75, "lower_mark_eV": -2.8, "upper_mark_eV": -0.7}, "Pd 4d": {"electrons_per_atom": 9.3, "centre_eV": -3.61, "lower_mark_eV": -5.0, "upper_mark_eV": -1.9}, "Ge 4s": {"electrons_per_atom": 1.6, "centre_eV": -8.67, "lower_mark_eV": -10.3, "upper_mark_eV": -2.7}, "Ge 4p": {"electrons_per_atom": 3.1, "centre_eV": -3.02, "lower_mark_eV": -5.5, "upper_mark_eV": -0.5}}, "states_at_the_fermi_level_per_eV_per_atom": 0.49, "mean_states_per_eV_per_atom_in_ranges_from_the_fermi_level": {"−1.5 to 0 eV": 0.61, "−0.3 to 0 eV": 0.54, "0 to 0.3 eV": 0.44, "0 to 1.5 eV": 0.4}, "shares_at_the_fermi_level_percent": {"Ge 4p": 42, "Sr 4d": 17, "Pd 4d": 17, "Ni 3d": 15, "Ge 4s": 4, "the rest": 6}, "states_at_the_fermi_level_per_eV_per_atom_of_its_element": {"Sr 4d": 0.41, "Ni 3d": 0.73, "Pd 4d": 0.27, "Ge 4s": 0.049, "Ge 4p": 0.51}}, "structure": {"cell": {"a": 4.342, "c": 10.236}, "sites": [["Sr", "2g", 0, 0.5, 0.2489], ["Ni", "1a", 0, 0, 0], ["Pd", "1b", 0.5, 0.5, 0], ["Pd", "2g", 0, 0.5, 0.6313], ["Ge", "1c", 0.5, 0.5, 0.5], ["Ge", "1d", 0, 0, 0.5], ["Ge", "2g", 0, 0.5, 0.8847]], "relaxed_in": "r²SCAN", "starting_structure": "a calculated one from the Alexandria database"}, "ground_state": {"method": "r²SCAN", "program": "our DFT code", "energy_above_hull_meV_per_atom": 44, "magnetic_order": "none"}, "notes_on_the_results": {"notes": ["Within 1.5 eV of the Fermi level the density of states, per eV and atom and averaged over about 0.1 eV, is highest (1.00) at the lower end of that range. Within 1.5 eV of the Fermi level it is lowest (0.26) at the upper end of that range."]}, "run_times": {"this_property": ["Our DFT code, r²SCAN single point with density of states, 2 runs (10 atoms, 256 k-points, 1,575-point k-mesh for the density of states): 31 to 33 s each on 16 vCPUs (AMD EPYC).", "Of these, the runs added for the analysis of the shells (methods run: r²SCAN) used 8.3 vCPU-minutes.", "Of these, the runs added for the analysis of the Fermi level (methods run: r²SCAN) used 8.8 vCPU-minutes.", "A calculation may also rest on runs that weren't added for it."]}}